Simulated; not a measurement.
{"formula": "ScOs3B4", "space_group": "Cmcm", "property": "Mössbauer parameters", "of": {"nucleus": "189Os"}, "method": {"name": "r²SCAN", "program": "dft", "known_error": "These runs use's own PAW data, which differ from the ground state's."}, "notes": ["The parameters are for atoms at rest. Velocities are for the γ ray of 36.2 keV. The coupling is eQVzz, for the ground level's tabulated quadrupole moment Q of +860 mb (Stone, IAEA, INDC(NDS)-0833, 2021). A site's number counts its element's sites in the structure's order.", "The isomer shift is against a source of ¹⁸⁹Ir, from the density at the nucleus by a straight line that is fitted to the measured shifts of 5 sites. So few sites, none of them in an alloy, make the known error itself unsure, and three of them are complex ions, which we calculated in salts of our own choice. We haven't compared this nucleus's calculated couplings with measured ones.", "Spin–orbit coupling is left out, which can move the gradients at and beside Os. In our tests it moved some heavy elements' by next to nothing, and Bi's in Bi₂Se₃ by over half.", "Where the asymmetry is near 1, the signs and Vzz's axis say little."], "values": {"sites": {"Os1": {"isomer_shift_mm_per_s": -0.18, "quadrupole_coupling_mm_per_s": -10.63, "Vzz_1e21_V_per_m2": -14.9, "asymmetry": 0.96, "Vzz_axis": "along c"}, "Os2": {"isomer_shift_mm_per_s": 0.17, "quadrupole_coupling_mm_per_s": -19.35, "Vzz_1e21_V_per_m2": -27.2, "asymmetry": 0.5, "Vzz_axis": "towards a neighbouring B"}}, "mean_isomer_shift_mm_per_s": 0.05}, "structure": {"cell": {"a": 2.947, "b": 11.804, "c": 9.816}, "sites": [["Sc", "4a", 0, 0, 0], ["Os", "4c", 0, 0.4887, 0.25], ["Os", "8f", 0, 0.2986, 0.6083], ["B", "4c", 0, 0.1288, 0.25], ["B", "4c", 0, 0.8503, 0.25], ["B", "8f", 0, 0.3433, 0.1084]], "relaxed_in": "r²SCAN", "starting_structure": "a measured one from the Crystallography Open Database"}, "ground_state": {"method": "r²SCAN", "program": "dft", "energy_above_hull_meV_per_atom": 27, "magnetic_order": "none"}, "notes_on_the_results": {"notes": ["By Löwdin's projections in the DFT code, Os1's d orbitals hold 6.92 electrons, and dxy + dx²−y² − (dxz + dyz)/2 − dz² is −0.40, with z along the axis of Vzz; Os2's d orbitals hold 6.84 electrons, and dxy + dx²−y² − (dxz + dyz)/2 − dz² is −0.14, with z along the axis of Vzz. These counts move charge from anions to cations, so they compare only between sites with like neighbours, and to about 0.03 electron. A positive imbalance makes Vzz more positive, but uneven p orbitals, which aren't counted, often outweigh it."]}, "run_times": {"this_property": ["r²SCAN single point with electric field gradients (16 atoms, 1,500 k-points): 57 s on 4 vCPUs (Intel Xeon).", "r²SCAN single point with electric field gradients on a coarser k-mesh as a check (16 atoms, 640 k-points): 52 s on 4 vCPUs (Intel Xeon).", "r²SCAN single point (16 atoms, 640 k-points): 13 s on 16 vCPUs (AMD EPYC).", "Together these used 11 vCPU-minutes."]}}